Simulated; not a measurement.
{"formula": "Cs2LiVF6", "space_group": "C2/m", "property": "Bader charges", "method": {"name": "r²SCAN+U (U = 1 eV on V), with Bader's analysis of the density", "program": "our DFT code", "known_error": "In our tests on over 100 crystals, our DFT code's and VASP's mean charges of an element differed by 0.01 e in the median, and by about 0.3 e at most, in perchlorates, where our DFT code's match a calculation with all the electrons."}, "notes": ["A Bader charge is not an oxidation state: in a salt it's usually smaller, and in an alloy it also counts how the atoms share the space.", "Our own script averages the atoms' charges, and gives any maximum of the density on a bond between two like atoms of a non-metal or metalloid to those atoms.", "The remaining notes are on the crystal's structure and ground state.", "In our tests on five chlorides and bromides, the gap in r²SCAN with a U was up to 1.5 eV too narrow. We have tested no fluoride, whose gap may be several eV too narrow.", "r²SCAN+U can choose the wrong magnetic order, or give one to a crystal that really has none.", "With a U, an order of the d orbitals can distort a crystal far more than it really does."], "caution": "The crystal's structure or ground state is in some doubt; see the notes after the results.", "structure": {"cell": {"a": 10.875, "b": 6.216, "c": 5.099, "beta": 90.23}, "sites": [["Cs", "4i", 0.333, 0, 0.2241], ["Li", "2a", 0, 0, 0], ["V", "2c", 0, 0, 0.5], ["F", "4i", 0.1399, 0, 0.745], ["F", "8j", 0.0704, 0.2118, 0.2672]], "relaxed_in": "r²SCAN+U (U = 1 eV on V)", "starting_structure": "a calculated one, made by putting other elements into a structure from the Materials Project or the Crystallography Open Database and relaxing it with the learned potential PET-OMat"}, "values": {"mean_charges_e": {"Cs": 0.93, "Li": 0.91, "V": 2.07, "F": -0.81}, "mean_basin_volumes_Å3": {"Cs": 34.2, "Li": 2.9, "V": 7.6, "F": 15.6}}, "ground_state": {"method": "r²SCAN+U", "program": "our DFT code", "energy_above_hull_meV_per_atom": 14, "magnetic_order": "ferromagnetic", "kind_of_order_is_decided_in_this_method": false}, "notes_on_the_results": {"notes": ["The remaining notes are on the crystal's structure and ground state.", "The crystal's structure is within 0.1 Å of space group P-3m1.", "The crystal's relaxation began in space group P-3m1 with 10 atoms in the primitive cell, and didn't keep that symmetry.", "The magnetic order is undecided, since the lowest states are too close to rank with confidence.", "The gap depends on the order: in r²SCAN+U and on the same k-points, another state, with opposed spins and no net moment, has a gap that is 0.08 eV wider."]}, "run_times": {"this_property": ["Our DFT code, r²SCAN+U single point with Bader charges (10 atoms, 240 k-points, spin-polarised): 16 s on 16 vCPUs (AMD EPYC)."]}}